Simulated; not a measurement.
{"formula": "DyI3", "space_group": "C2/m", "property": "refractive index and optical absorption", "method": {"name": "r²SCAN+rVV10 by independent particles, moved to HSE06's gap, without excitons, local fields, phonons or spin–orbit coupling", "program": "our DFT code", "known_error": "We have no test with 4f electrons held in the core, and in our tests on 54 other crystals with direct gaps over 1.2 eV, it missed the refractive index measured below the gap by 3% on average."}, "notes": ["The onsets share the error of HSE06's gap. In our tests on six semiconductors with 4f electrons in the core, HSE06's gap was narrower than the measured one, mostly an edge of absorption, by 0.35 eV on average and by up to 0.6.", "Coordinates of k are in the reciprocal axes of the conventional cell.", "The remaining notes are on the crystal's structure and ground state.", "Dy is calculated as trivalent, with its 4f electrons held in the core, so their moment and levels are left out. Its PAW file is pslibrary's, regenerated with an added f projector that was set by agreement with VASP.", "The gap in r²SCAN+rVV10 is usually too narrow, but the 4f levels that are left out, above all Pr's and Tb's, can really lie inside a wide gap, and make the real one narrower still.", "With spin–orbit coupling a gap in r²SCAN+rVV10 is usually too narrow, so it needn't be nearer the real one than the gap without.", "The ground state's values with spin–orbit coupling are our DFT code's without it, plus the changes that VASP finds in r²SCAN, since our DFT code can't add it with our PAW files that hold 4f electrons in the core."], "caution": "Some of these results are doubtful; see the notes after them.", "values": {"refractive_index_at_long_wavelengths": 2.09, "electronic_permittivity": 4.37, "refractive_index_at_589_nm": 2.18, "refractive_index_at_589_nm_by_polarisation": {"perpendicular to the ab plane": 2.15, "along a": 2.2, "along b": 2.2}, "birefringence_at_long_wavelengths": 0.034, "birefringence_at_589_nm": 0.047, "abbe_number": 16, "onset_of_direct_absorption_at_1_per_μm_eV": 3.96, "onset_above_band_gap_eV": 0.43, "onset_of_direct_absorption_at_10_per_μm_eV": 4.14, "direct_absorption_at_589_nm_per_μm": 0, "efficiency_of_an_ideal_solar_cell_0.5_μm_thick_by_direct_absorption_percent": 0.1}, "structure": {"cell": {"a": 7.481, "b": 12.946, "c": 7.419, "beta": 109.58}, "sites": [["Dy", "4g", 0, 0.1665, 0], ["I", "4i", 0.2396, 0, 0.2529], ["I", "8j", 0.2465, 0.1708, 0.751]], "relaxed_in": "r²SCAN+rVV10", "starting_structure": "a calculated one from the Alexandria database"}, "ground_state": {"method": "r²SCAN+rVV10", "program": "our DFT code", "energy_above_hull_meV_per_atom": 0, "magnetic_order_without_4f_moments": "none"}, "notes_on_the_results": {"notes": ["Every transition is moved up by 0.56 eV, which makes the least direct gap 3.54 eV, as in HSE06. That is also its band gap, to within 0.02 eV.", "The transition across r²SCAN+rVV10's least direct gap, at the zone-boundary point k = (0, 1, 0), is forbidden or nearly so: its Kane energy 2|p|²/m is under 0.01 eV. The first transition at that point whose mean Kane energy is 1 eV or more lies 0.55 eV higher.", "Direct absorption that is under 1 per μm, but can still matter in a thick piece, begins at the least direct gap of 3.54 eV.", "The polarisations' onsets lie close together: their spread, from where one reaches 1 per μm to where all do, is 0.06 eV.", "Up to 11 eV, the mean ε₂, smoothed by 0.1 eV, has peaks of 7.6 at 4.6 eV and 5.9 at 6.8 eV.", "Local fields would lower the index and the absorption most for light polarised perpendicular to its layers. In our tests on four layered semiconductors, that index less the one within the layers was 0.2 to 0.6 too high, so a large birefringence may be half the real one, and a small one many times too small or of the wrong sign. If p, d or f levels of I form a band edge, spin–orbit coupling mixes them, which can brighten a weak or forbidden transition, though not one that parity forbids. The 4f electrons of Dy are held in the core, so every transition from or to them is missing, and the real crystal can absorb light below these onsets.", "Spin–orbit coupling, which is left out, narrows the least direct gap by an estimated 0.14 eV, and may move the onsets by as much.", "The remaining notes are on the crystal's structure and ground state.", "The ground state's band edges weren't searched for again with spin–orbit coupling, so its gap with that may be too wide."]}, "run_times": {"this_property": ["Our DFT code, HSE06 single point with band energies (8 atoms, 3×3×3 k-mesh, bands at 5 k-points): 53 s on 16 vCPUs (AMD EPYC).", "Our DFT code, r²SCAN+rVV10 single point with independent-particle optics (8 atoms, 60 k-points, 30-point k-mesh for the optics, 129 bands, k·p interpolation between the k-points): 2.3 min on 4 vCPUs (Intel Xeon).", "Our DFT code, r²SCAN+rVV10 single point with independent-particle optics (8 atoms, 60 k-points, 1 k-point for the optics, 32 empty bands): 42 s on 4 vCPUs (Intel Xeon).", "Together these used 26 vCPU-minutes."]}}